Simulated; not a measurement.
{"step": "CHNH2* → NH2* + CH*", "face": "HfSi(210)", "about": "Part of a network of reactions for the thermal atomic layer deposition of HfSi on itself. The slab was cut from the crystal at rev-vdW-DF2's lattice (a = 6.878, b = 3.778, c = 5.234 Å), and is 6.0 Å thick, with its lowest 42% of atoms held and Si outermost. In rev-vdW-DF2 it had the lowest surface energy of 39 endings of 9 low-index faces that aren't polar, each in its smallest cell, at chemical potentials midway between those of the film's equilibria with its two neighbouring solids. In rev-vdW-DF2's tests of this slab with Cl, CO and an adatom, a finer k-mesh than the energies' moved an energy of adsorption by up to 0.004 eV (0.2%), a wider cell (where the site was the same) by 0.009 eV (0.5%), and more held layers by 0.07 eV (4.1%), where the percentages are of those energies' mean size.", "method": "Plane-wave PAW DFT in our DFT code. rev-vdW-DF2 made the structures and vibrations, from starts that learned potentials proposed, and r²SCAN+rVV10, optB88-vdW and RPBE are single points on those structures. optB88-vdW is close kin to rev-vdW-DF2, so their agreement shows little, and RPBE has no dispersion, so it binds large fragments too weakly. A star marks what is adsorbed. Each fragment is alone in its cell on a clean face, where a film that grows is crowded and rough. Energies are electronic, with no zero-point energy unless they say so. The slab is Hf24Si24, with its lowest 20 atoms held, in a cell of 1.07 nm² by 22.5 Å, with a dipole correction. Its k-mesh is 2×2 shifted for structures and 3×3 for energies, which are extrapolated from a Gaussian smearing of 0.2 eV. Each energy had a search for lower electronic states. rev-vdW-DF2's also tested for a magnet, and the other methods have spin only where it found one. Wavenumbers are with the slab held still, so by the reduced mass the stretch of a bond to one of its atoms is too low, by up to about half where that atom is much the lighter. Reactants and products are each at their lowest found, and apart, from runs that aren't among those timed here. Atoms count as bonded within 1.22 times the sum of their covalent radii plus 0.1 Å, and hollows of different stacking aren't told apart.", "search": "The learned potential PET-MAD began 18 scans and 40 guesses with the bonds half made, and refined the lowest, which it also tried at 24 other places. Another learned potential climbed from 32 copies of the lowest tops. DFT tried 2 of the lowest paths, and a lower one may exist. Moves between sites and conformers are taken to be faster than the step. One calculator jumped between all these structures, which is the likely cause of any warning on its trajectory's energy.", "known_errors": ["Against 15 barriers of small molecules on Ru, Rh, Ir and NiAl, derived from measurements (three are those of functionals that match molecular beams, one of them RPBE), the mean absolute error was 0.41 eV (46% of the mean size) in rev-vdW-DF2, 0.50 (55%) in r²SCAN+rVV10, 0.35 (39%) in optB88-vdW and 0.16 (18%) in RPBE. On average rev-vdW-DF2 put the 7 from the gas 0.56 eV (77%) too low, the 5 splittings on the surface 0.29 eV (31%) too low and the 3 recombinations 0.28 eV (22%) too high. In rev-vdW-DF2, 29 differences between them of over 0.2 eV (0.87 on average) were 58% off, and 86% had the right sign. So rev-vdW-DF2 missed our pass mark (0.2 eV and 25%, with differences under 50% off and 85% right in sign). RPBE met it. Trends between faces are barely tested. No measured case had a halogen, a precursor or a large ligand, or was on Mo or a silicide.", "A random 162 steps were searched again on PET-MAD alone, about three times as hard and from another seed. In rev-vdW-DF2 its top was over 0.1 eV lower (about 14% of a typical barrier) in 24, and that much higher in 11. Only 10 of the lower ones were converged saddles that lead to the products, and those were at most 0.5 eV lower.", "As a test of the program alone, VASP made r²SCAN+rVV10 single points on the same structures for 1099 steps of smaller fragments without spin. Its barriers differed from our DFT code's by a mean 0.004 eV (0.6% of their mean size), and by at most 0.03."], "outcome": "The top is a saddle that was converged on DFT's forces, with a negative curvature along its mode. DFT relaxations from its two sides gave the structures before and after it. Those could stop at 0.05 eV/Å, so either may be a shelf and no true minimum.", "top_above_the_reactants_eV": {"rev-vdW-DF2": 0.91, "r²SCAN+rVV10": 0.97, "optB88-vdW": 0.83, "RPBE": 0.85, "range": "0.14 eV, 16% of their mean size (0.14 eV without RPBE)"}, "reaction_energy_eV": {"rev-vdW-DF2": -0.3, "r²SCAN+rVV10": -0.32, "optB88-vdW": -0.37, "RPBE": -0.24, "range": "0.13 eV, 42% of their mean size (0.07 eV without RPBE)", "signs": "agree"}, "rates": {"about": "By transition-state theory, at kT/h over the highest in free energy of the top and the two sides, with no tunnelling, diffusion or count of equivalent paths. Where two fragments meet, a constant is per site, and is to be multiplied by both coverages. The adsorbate's atoms vibrate harmonically on a rigid slab, with imaginary modes and those under 50 cm⁻¹ raised to that, which understates the entropy of what is loosely bound.", "°C": [200, 300, 400], "forward": {"rev-vdW-DF2_zero_point_change_to_the_top_eV": -0.11, "rev-vdW-DF2_prefactor_over_the_top_at_300_°C_per_s": "1.8e+13", "log10_rate_constant_per_s": {"rev-vdW-DF2": [4.6, 6.2, 7.4], "r²SCAN+rVV10": [3.9, 5.6, 6.9], "optB88-vdW": [5.4, 6.9, 7.9], "RPBE": [5.3, 6.8, 7.8], "range": [1.5, 1.3, 1.0], "range_without_RPBE": [1.5, 1.3, 1.0]}}, "backward": {"rev-vdW-DF2_zero_point_change_to_the_top_eV": -0.01, "rev-vdW-DF2_prefactor_over_the_top_at_300_°C_per_s": "1.2e+13", "log10_rate_constant_per_s": {"rev-vdW-DF2": [0.4, 2.6, 4.2], "r²SCAN+rVV10": [-0.6, 1.8, 3.5], "optB88-vdW": [0.4, 2.6, 4.2], "RPBE": [1.6, 3.6, 5.1], "range": [2.2, 1.8, 1.6], "range_without_RPBE": [1.0, 0.8, 0.7]}}}, "in_rev-vdW-DF2": {"apart": {"CHNH2*": "C to 2 Hf and 1 Si; N to 1 Hf", "CH*": "C to 2 Hf and 1 Si", "NH2*": "N to 2 Hf"}, "along_the_path": {"before": {"eV_against_the_top_on_the_structures_mesh": -0.9, "parting_C1–N3_Å": 1.47, "bonded": "C to 2 Hf and 1 Si; N to 1 Hf"}, "top": {"eV_against_the_top_on_the_structures_mesh": 0.0, "parting_C1–N3_Å": 2.16, "bonded": "C to 2 Hf and 1 Si; N to 1 Hf"}, "after": {"eV_against_the_top_on_the_structures_mesh": -0.59, "parting_C1–N3_Å": 2.86, "bonded": "C to 2 Hf and 1 Si; N to 1 Hf"}}, "at_the_top": {"bonds_to_the_slab_Å": {"C1–Si(s)": [1.89], "C1–Hf(s)": [2.23, 2.55], "N3–Hf(s)": [2.1]}, "own_bonds_Å": {"C1–H2": 1.09, "N3–H4": 1.02, "N3–H5": 1.02}, "bader_charge_e": -1.48, "bader_charges_e": {"C1": -1.2, "H2": 0.06, "N3": -1.08, "H4": 0.37, "H5": 0.37}, "work_function_eV": {"clean": 4.4, "with_it": 3.92}, "d_band_centre_of_the_bonded_atoms_when_clean_eV": 1.42, "largest_move_of_a_slab_atom_Å": 0.24, "wavenumbers_cm-1": "340i 127 206 396 451 489 504 589 656 683 870 1477 3051 3390 3491", "structure_Å": "C1 0.00 0.00 0.94; H2 0.37 -0.06 1.97; N3 -1.95 0.03 1.85; H4 -1.81 0.81 2.50; H5 -1.97 -0.84 2.38; Hf(s) 0.66 -1.21 -0.81; Hf(s) -2.27 0.13 -0.22; Si(s) 0.03 1.67 0.06"}}, "run_times": ["a search for a fragment's poses with the learned potential PET-MAD (53 atoms): 61 s on 16 vCPUs (Intel Xeon).", "a search for a step's saddles with the learned potential PET-MAD (53 atoms): 277 s on 16 vCPUs (AMD EPYC).", "rev-vdW-DF2 search for a saddle and its ends in our DFT code, with the learned potential PET-MAD choosing the steps (53 atoms): 526 s on 16 vCPUs (Intel Xeon).", "rev-vdW-DF2 relaxation of a slab in our DFT code (48 atoms): 69 s on 16 vCPUs (Intel Xeon).", "rev-vdW-DF2 single point on a slab in our DFT code, with a search for lower electronic states, 3 runs (48 to 53 atoms): 25 to 285 s each on 16 vCPUs (Intel Xeon).", "r²SCAN+rVV10 single point on a slab in our DFT code, with a search for lower electronic states, 2 runs (48 to 53 atoms): 90 to 118 s each on 16 vCPUs (AMD EPYC).", "optB88-vdW single point on a slab in our DFT code, with a search for lower electronic states, 2 runs (48 to 53 atoms): 50 to 70 s each on 16 vCPUs (AMD EPYC, Intel Xeon).", "RPBE single point on a slab in our DFT code, with a search for lower electronic states, 2 runs (48 to 53 atoms): 24 to 31 s each on 16 vCPUs (AMD EPYC).", "searches for saddles and their ends with a learned potential, and not DFT (53 atoms): 17 s on one shared H100.", "rev-vdW-DF2 force constants of an adsorbate by finite differences in our DFT code (53 atoms): 359 s on 16 vCPUs (AMD EPYC)."]}